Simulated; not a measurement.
{"series": "The (32-52) twin boundary in hcp crystals", "what_changes": "the crystal", "about": "These values are gathered from the members' own records, and the series may have further members that aren't given here. A pair of members is compared in the methods that have both. The methods disagree on it if two put it in opposite orders, each by more than any stated margin, and it's otherwise too close to tell if one is within that margin. Signs are counted likewise. A percentage is null where the mean size is within the margin. Agreement between methods doesn't show that they're right.", "quantities": [{"quantity": "the boundary's energy, in J/m²", "methods_and_checks": [{"for": ["Co"], "about": "DFT at 0 K in the DFT code, on the lowest form that a search with potentials found, but for any that was set aside. The parted faces keep the boundary's repeat, with no larger reconstruction, and may keep part of the boundary. This sort missed its lab check, of clean boundaries in metals. The median of three of our higher-energy boundaries stood for a polycrystal. The energies were measured hot, and ours are at 0 K. Works of separation are unchecked."}, {"for": ["Hf", "Ru", "Zr"], "about": "DFT at 0 K in the DFT code, on the lowest form that a search with potentials found, but for any that was set aside. r²SCAN relaxed it, and PBEsol and RPBE are single points, scaled to their own bulk volumes. The parted faces keep the boundary's repeat, with no larger reconstruction, and may keep part of the boundary. This sort missed its lab check, of clean boundaries in metals. The median of three of our higher-energy boundaries stood for a polycrystal. The energies were measured hot, and ours are at 0 K. Works of separation are unchecked."}], "members": [{"member": "Co"}, {"member": "Hf", "note": "Few or none of the search's random starts led straight to this form, so a lower one may well exist. With all its atoms free, the cleaved cell's thin grains or its second boundary changed, and r²SCAN's work of separation was 2.29 J/m². So the half of it around that boundary was held, which can leave the work a few per cent high. The grains are distorted even in their middles (an atom's neighbours lie up to 0.28 Å from their places), so the two boundaries interact. 55% of the cell's atoms fit neither grain, so this is a wide layer, perhaps of another phase, whose energy needn't be a sharp boundary's and may depend on the cell.", "r²SCAN": 0.942, "PBEsol": 0.844, "RPBE": 0.859}, {"member": "Ru", "r²SCAN": 2.035, "PBEsol": 2.175, "RPBE": 1.861}, {"member": "Zr", "note": "In our r²SCAN single points the ω phase lies about 15 meV an atom below hcp, so an ω-like core would be favoured. Few or none of the search's random starts led straight to this form, so a lower one may well exist. A lower candidate was set aside, since its grains had distorted to their middles or its relaxation hadn't ended. With all its atoms free, the cleaved cell's thin grains or its second boundary changed, and r²SCAN's work of separation was 2.45 J/m². So the half of it around that boundary was held, which can leave the work a few per cent high. The grains are distorted even in their middles (an atom's neighbours lie up to 0.25 Å from their places), so the two boundaries interact. ", "r²SCAN": 0.621, "PBEsol": 0.542, "RPBE": 0.578}]}, {"quantity": "the work of separation, in J/m²", "methods_and_checks": [{"for": ["Co"], "about": "DFT at 0 K in the DFT code, on the lowest form that a search with potentials found, but for any that was set aside. The parted faces keep the boundary's repeat, with no larger reconstruction, and may keep part of the boundary. This sort missed its lab check, of clean boundaries in metals. The median of three of our higher-energy boundaries stood for a polycrystal. The energies were measured hot, and ours are at 0 K. Works of separation are unchecked."}, {"for": ["Hf", "Ru", "Zr"], "about": "DFT at 0 K in the DFT code, on the lowest form that a search with potentials found, but for any that was set aside. r²SCAN relaxed it, and PBEsol and RPBE are single points, scaled to their own bulk volumes. The parted faces keep the boundary's repeat, with no larger reconstruction, and may keep part of the boundary. This sort missed its lab check, of clean boundaries in metals. The median of three of our higher-energy boundaries stood for a polycrystal. The energies were measured hot, and ours are at 0 K. Works of separation are unchecked."}], "members": [{"member": "Co"}, {"member": "Hf", "note": "Few or none of the search's random starts led straight to this form, so a lower one may well exist. With all its atoms free, the cleaved cell's thin grains or its second boundary changed, and r²SCAN's work of separation was 2.29 J/m². So the half of it around that boundary was held, which can leave the work a few per cent high. The grains are distorted even in their middles (an atom's neighbours lie up to 0.28 Å from their places), so the two boundaries interact. 55% of the cell's atoms fit neither grain, so this is a wide layer, perhaps of another phase, whose energy needn't be a sharp boundary's and may depend on the cell.", "r²SCAN": 3.33, "PBEsol": 3.46, "RPBE": 2.82}, {"member": "Ru", "r²SCAN": 5.06, "PBEsol": 5.46, "RPBE": 4.26}, {"member": "Zr", "note": "In our r²SCAN single points the ω phase lies about 15 meV an atom below hcp, so an ω-like core would be favoured. Few or none of the search's random starts led straight to this form, so a lower one may well exist. A lower candidate was set aside, since its grains had distorted to their middles or its relaxation hadn't ended. With all its atoms free, the cleaved cell's thin grains or its second boundary changed, and r²SCAN's work of separation was 2.45 J/m². So the half of it around that boundary was held, which can leave the work a few per cent high. The grains are distorted even in their middles (an atom's neighbours lie up to 0.25 Å from their places), so the two boundaries interact. ", "r²SCAN": 3.05, "PBEsol": 3.28, "RPBE": 2.65}]}, {"quantity": "the excess volume, in Å³/Å²", "methods_and_checks": [{"for": ["Co"], "about": "DFT at 0 K in the DFT code, on the lowest form that a search with potentials found, but for any that was set aside. The parted faces keep the boundary's repeat, with no larger reconstruction, and may keep part of the boundary. This sort missed its lab check, of clean boundaries in metals. The median of three of our higher-energy boundaries stood for a polycrystal. The energies were measured hot, and ours are at 0 K. Works of separation are unchecked."}, {"for": ["Hf", "Ru", "Zr"], "about": "DFT at 0 K in the DFT code, on the lowest form that a search with potentials found, but for any that was set aside. r²SCAN relaxed it, and PBEsol and RPBE are single points, scaled to their own bulk volumes. The parted faces keep the boundary's repeat, with no larger reconstruction, and may keep part of the boundary. This sort missed its lab check, of clean boundaries in metals. The median of three of our higher-energy boundaries stood for a polycrystal. The energies were measured hot, and ours are at 0 K. Works of separation are unchecked."}], "members": [{"member": "Co"}, {"member": "Hf", "note": "Few or none of the search's random starts led straight to this form, so a lower one may well exist. With all its atoms free, the cleaved cell's thin grains or its second boundary changed, and r²SCAN's work of separation was 2.29 J/m². So the half of it around that boundary was held, which can leave the work a few per cent high. The grains are distorted even in their middles (an atom's neighbours lie up to 0.28 Å from their places), so the two boundaries interact. 55% of the cell's atoms fit neither grain, so this is a wide layer, perhaps of another phase, whose energy needn't be a sharp boundary's and may depend on the cell.", "r²SCAN": 0.02}, {"member": "Ru", "r²SCAN": 0.3}, {"member": "Zr", "note": "In our r²SCAN single points the ω phase lies about 15 meV an atom below hcp, so an ω-like core would be favoured. Few or none of the search's random starts led straight to this form, so a lower one may well exist. A lower candidate was set aside, since its grains had distorted to their middles or its relaxation hadn't ended. With all its atoms free, the cleaved cell's thin grains or its second boundary changed, and r²SCAN's work of separation was 2.45 J/m². So the half of it around that boundary was held, which can leave the work a few per cent high. The grains are distorted even in their middles (an atom's neighbours lie up to 0.25 Å from their places), so the two boundaries interact. ", "r²SCAN": 0.04}]}]}